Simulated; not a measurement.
{"formula": "Li2NiO2", "space_group": "Immm", "property": "lattice thermal conductivity", "of": {"temperature_K": 600}, "method": {"name": "the phonons' Boltzmann equation with three-phonon, four-phonon and isotope scattering, and wave-like tunnelling between branches, on forces from r²SCAN+U", "program": "The DFT code, phono3py 4.13 and FourPhonon 1.3, with our own scripts for the force constants", "known_error": "In our test of r²SCAN near 300 K on 44 crystals that are bonded in three dimensions, it lay typically 13% above single crystals' measured values and 50% above polycrystals', and one in ten was off by a factor of 2."}, "notes": ["The conductivity is a mean over directions, for the perfect lattice as it is at 0 K, whether or not that survives to this temperature.", "The force constants were fitted to the forces in 138 randomly displaced supercells, with Born charges found by perturbation theory with r²SCAN+U.", "The strongest bonds set the cubic forces' share, which says little of a loosely held atom.", "The carriers' medians are weighted by the heat that each mode carries, and that of the free path needn't be the product of the other two. These medians follow whichever modes still carry the heat, so more scattering can raise them.", "The carriers' speed along a direction is only its part that way, and the figures that name no direction are of the mean.", "Branches are counted from the lowest at each wavevector.", "The phonons' mesh has 2,850 wavevectors, and a listed mode's share of the heat is that of all its equivalent wavevectors together. The modes nearest Γ also stand for the longer waves that the mesh misses, so their shares, and those of the lowest frequencies, depend on the mesh.", "Tunnelling between branches is in the conductivity, and is left out of the shares of the heat and of the medians.", "The crystal is taken as perfectly ordered, and any mixing of its elements on one kind of site, as in a solid solution, would usually lower the conductivity, and greatly if their masses differ widely.", "Wavevectors q are in the reciprocal axes of the conventional cell.", "The remaining notes are on the crystal's structure and ground state.", "A real form can lie above another if it is made at high pressure or temperature. DFT can also misrank two forms, as r²SCAN puts rutile above anatase, and hcp Co above bcc.", "In a compound of low-spin Fe, Co or Ni without moments, the gap in r²SCAN+U can be too wide as well as too narrow."], "structure": {"cell": {"a": 2.769, "b": 3.738, "c": 8.918}, "sites": [["Li", "4i", 0, 0, 0.2995], ["Ni", "2a", 0, 0, 0], ["O", "4j", 0.5, 0, 0.1423]], "relaxed_in": "r²SCAN+U (U = 2.4 eV on Ni)", "starting_structure": "a measured one from the Crystallography Open Database"}, "values": {"conductivity_W_per_m_K": 15, "conductivity_by_axis_W_per_m_K": {"a": 27, "b": 7.1, "c": 9.3}, "isotopically_pure_conductivity_W_per_m_K": 15, "conductivity_in_100_nm_grains_W_per_m_K": 11, "conductivity_by_axis_within_one_100_nm_grain_W_per_m_K": {"a": 20, "b": 5.1, "c": 6.4}, "frequency_below_which_heat_is_carried_in_100_nm_grains_cm-1": {"50%": 156, "90%": 300}, "percent_of_heat_by_the_lowest_three_branches_in_100_nm_grains": 84, "lattice_thermal_diffusivity_mm2_per_s": 3.6, "isochoric_heat_capacity_MJ_per_m3_K": 4.09, "heat_carriers": {"median_free_path_nm": 17, "median_speed_km_per_s": 4.6, "median_lifetime_ps": 3.5, "percent_of_heat_capacity_that_carries_half_the_heat": 1.9}, "heat_carriers_along_the_best_direction": {"median_speed_km_per_s": 4.6, "median_lifetime_ps": 2.7, "percent_of_heat_capacity_that_carries_half_the_heat": 1.7}, "heat_carriers_along_the_worst_direction": {"median_speed_km_per_s": 2.6, "median_lifetime_ps": 5.3, "percent_of_heat_capacity_that_carries_half_the_heat": 0.63}, "frequency_below_which_heat_is_carried_cm-1": {"50%": 126, "90%": 276}, "percent_of_heat_by_frequency_cm-1": {"0 to 50": 12, "50 to 100": 27, "100 to 150": 21, "150 to 200": 15, "200 to 250": 12, "250 to 300": 7, "300 to 350": 2, "over 350": 5}, "percent_of_heat_by_branch": {"1": 23, "2": 29, "3": 37, "4": 5, "5": 2, "6": 1, "7 to 15": 4}, "modes_that_carry_the_most_heat": [{"branch": 3, "at": "q = (1/19, 1/15, 0)", "equivalent_wavevectors": 4, "frequency_cm-1": 65, "speed_km_per_s": 8.8, "lifetime_ps": 38, "percent_of_heat": 3.9}, {"branch": 3, "at": "q = (1/19, 0, 0)", "equivalent_wavevectors": 2, "frequency_cm-1": 61, "speed_km_per_s": 9.5, "lifetime_ps": 40, "percent_of_heat": 2.9}, {"branch": 2, "at": "q = (1/19, 1/15, 1/5)", "equivalent_wavevectors": 8, "frequency_cm-1": 53, "speed_km_per_s": 4.7, "lifetime_ps": 28, "percent_of_heat": 1.6}, {"branch": 2, "at": "q = (0, 1/15, 0)", "equivalent_wavevectors": 2, "frequency_cm-1": 19, "speed_km_per_s": 3.2, "lifetime_ps": 220, "percent_of_heat": 1.6}, {"branch": 2, "at": "q = (1/19, 0, 1/5)", "equivalent_wavevectors": 4, "frequency_cm-1": 49, "speed_km_per_s": 4.9, "lifetime_ps": 44, "percent_of_heat": 1.6}, {"branch": 3, "at": "q = (0, 0, 1/5)", "equivalent_wavevectors": 2, "frequency_cm-1": 53, "speed_km_per_s": 7.0, "lifetime_ps": 29, "percent_of_heat": 1.4}, {"branch": 3, "at": "q = (0, 1/15, 1/5)", "equivalent_wavevectors": 4, "frequency_cm-1": 60, "speed_km_per_s": 6.4, "lifetime_ps": 22, "percent_of_heat": 1.4}, {"branch": 3, "at": "q = (1/19, 1/15, 1/5)", "equivalent_wavevectors": 8, "frequency_cm-1": 84, "speed_km_per_s": 7.9, "lifetime_ps": 7.0, "percent_of_heat": 1.1}], "heat_capacity_weighted_anharmonic_linewidth_percent_of_frequency": 3.2, "cubic_forces_at_classical_thermal_displacements_percent_of_harmonic": 24, "four_phonon_percent_of_heat_carrying_phonons_scattering": 12, "tunnelling_percent_of_conductivity": 3}, "ground_state": {"method": "r²SCAN+U", "program": "dft", "energy_above_hull_meV_per_atom": 56, "magnetic_order": "none"}, "notes_on_the_results": {"notes": ["The conductivity would be 16% higher without four-phonon scattering, and 1% lower in the relaxation-time approximation.", "Our own correction for the longest sound waves, which phono3py's mesh samples poorly, gives 8% of the conductivity.", "The grains' walls are taken to scatter every phonon. The conductivity in grains includes 0.45 W/(m K) of tunnelling, which was calculated again with the walls' scattering added to the modes' widths. The values by axis within one grain include tunnelling.", "Tunnelling isn't calculated again for the mean values without four-phonon scattering and with one isotope of each element, but is held at 0.44 W/(m K).", "By the fitted force constants, the lowest optical mode at Γ is 290 cm⁻¹, moving the atoms mostly along a, with 84% of its kinetic energy on Li and 16% on Ni; and the lowest mode of the waves that double the cell, at the zone-boundary point q = (0, 0, 1), is 94 cm⁻¹, moving the atoms mostly along b, with 72% of its kinetic energy on O and 28% on Li. A mode can be low because its atoms are heavy, so these shares needn't show which atom is held most loosely.", "A separate calculation of its harmonic spectrum, by frozen waves, found no imaginary mode at its own wavevectors.", "The remaining notes are on the crystal's structure and ground state.", "The crystal lies 56 meV per atom above another structure of this formula, one from the Materials Project in space group P-3m1."]}, "run_times": {"this_property": ["Drawing of randomly displaced supercells: 1 s on 4 vCPUs (AMD EPYC).", "r²SCAN+U single point, 142 runs: from 5 s (20 atoms, 12 k-points) to 14 s (30 atoms, 3×3×3 k-mesh) on 4 vCPUs (AMD EPYC), summing to 20 min.", "r²SCAN+U DFPT permittivity and Born charges with their ground state (5 atoms, 320 k-points, further k-points of its own for the field's response): 26 s on 4 vCPUs (AMD EPYC).", "phono3py and FourPhonon, phonon Boltzmann transport with three-phonon scattering and randomly sampled four-phonon processes, after a fit of force constants to given forces (5 atoms, 2,850 three-phonon q-points): 6.0 min on 16 vCPUs (AMD EPYC).", "Together these used 2.9 vCPU-hours."]}}